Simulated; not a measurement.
{"formula": "Hf4BTe5", "space_group": "C2/m", "property": "electric field gradients and quadrupole couplings", "method": {"name": "r²SCAN+rVV10", "program": "dft", "known_error": "In our tests on 74 crystals, 83 quadrupole couplings of various elements lay typically 10% from the measured ones, and within 25% four times in five, though small ones can be far off."}, "notes": ["The gradients are for atoms at rest. Vzz is the tensor's principal value of largest size. A coupling is the size of eQVzz/h, for the isotope's tabulated quadrupole moment Q (Stone, IAEA, INDC(NDS)-0833, 2021). A site's number counts its element's sites in the structure's order.", "Spin–orbit coupling is left out, which can move the gradients at and beside Hf and Te. In our tests it moved some heavy elements' by next to nothing, and Bi's in Bi₂Se₃ by over half."], "values": {"sites": {"Hf1": {"Vzz_1e21_V_per_m2": -7.69, "asymmetry": 0.46, "isotope": "177Hf", "quadrupole_coupling_size_MHz": 626, "highest_NQR_line_MHz": 131}, "Hf2": {"Vzz_1e21_V_per_m2": -3.13, "asymmetry": 0.43, "isotope": "177Hf", "quadrupole_coupling_size_MHz": 255, "highest_NQR_line_MHz": 53.7}, "B": {"Vzz_1e21_V_per_m2": -0.33, "asymmetry": 0.38, "Vzz_axis": "towards a neighbouring Hf", "isotope": "11B", "quadrupole_coupling_size_MHz": 0.328, "highest_NQR_line_MHz": 0.168}, "Te1": {"Vzz_1e21_V_per_m2": -6.29, "asymmetry": 0.59}, "Te2": {"Vzz_1e21_V_per_m2": -9.05, "asymmetry": 0.75}, "Te3": {"Vzz_1e21_V_per_m2": -5.03, "asymmetry": 0.37}}}, "structure": {"cell": {"a": 17.276, "b": 3.728, "c": 7.893, "beta": 102.22}, "sites": [["Hf", "4i", 0.1408, 0, 0.0696], ["Hf", "4i", 0.4989, 0, 0.2063], ["B", "2a", 0, 0, 0], ["Te", "2c", 0, 0, 0.5], ["Te", "4i", 0.3281, 0, 0.1826], ["Te", "4i", 0.334, 0, 0.6549]], "relaxed_in": "r²SCAN+rVV10", "starting_structure": "a calculated one from the Alexandria database"}, "ground_state": {"method": "r²SCAN+rVV10", "program": "dft", "energy_above_hull_meV_per_atom": 63, "magnetic_order": "none"}, "notes_on_the_results": {"notes": ["By Löwdin's projections, B's p orbital along the axis of Vzz holds 1.00 electrons, and the two across it 0.96 each on average. These counts move charge from anions to cations, so they compare only between sites with like neighbours, and to about 0.03 electron. In our tests an imbalance of under 0.2 electron followed the gradient poorly.", "At Hf1, Hf2, Te1, Te2 and Te3, a coarser mesh of k-points may change the gradient by up to a quarter, or by 0.04 × 10²¹ V/m² where it is small."]}, "run_times": {"this_property": ["r²SCAN+rVV10 single point with electric field gradients, 2 runs (10 atoms): 21 s (864 k-points) and 34 s (1,728 k-points) on 16 vCPUs (AMD EPYC).", "r²SCAN+rVV10 single point (10 atoms, 392 k-points): 40 s on 16 vCPUs (AMD EPYC).", "Together these used 25 vCPU-minutes."]}}